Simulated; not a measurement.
{"film": "amorphous In–Ga–Zn oxide (In:Ga:Zn = 10:1:1)", "defect": "two H in an oxygen vacancy", "method": "Plane-wave PAW DFT in VASP 6.6.1, with the potentials In_d, Ga_d_GW, Zn, O and H, at 450 eV, in a periodic amorphous cell of about 72 metal atoms, made self-consistent at the one k-point (¼, ¼, ¼). Each run begins with a rough one in PBEsol, which in a charged cell gives a BRMIX warning, as it starts from neutral atoms. Every run is a single point at a structure that r²SCAN relaxed in our DFT code, in a cell that a learned potential had quenched. A defect's structure is a minimum from a search about one site. It needn't be the lowest there, nor its charge the stable one. The cell has one defect for about 100 O, and a uniform background cancels any charge. Its O are matched to the perfect film's by the least movement, which also names any vacant site, and a distance from the defect is from the nearest of that site and its H. r²SCAN and LAK are meta-GGAs, and HSE06 is a screened hybrid. A quadrupole coupling, as NMR sees it, is C_Q = eQV_zz/h, where V_zz is the largest principal value in size of the electric field gradient at the nucleus, with the atoms at rest and no spin. η is that tensor's asymmetry, from 0 to 1, and near 1 the sign of C_Q means little. Q is 2.85783 for ²H, −25.58 for ¹⁷O, 772 for ¹¹⁵In, 107 for ⁷¹Ga and 122 for ⁶⁷Zn, in mb (Pyykkö, Mol. Phys. 116, 1328, 2018), the last good to 8%. The cores are frozen, so their polarisation is left out. The atoms described are any H, any hydroxyl's O, the nearest metal to any H on metal and, where electrons are trapped, the nearby metal or pair of metals whose spheres gain most s electrons in r²SCAN. Beside an H, those must also match the metals that hold the electrons in our DFT code. If that leaves no O or no metal, the most changed one is added, which is that within 4 Å whose 1s level the defect moves most, up or down. In, Ga and Zn count as bonded to O within 2.65, 2.35 and 2.5 Å, and to H within 2.45, 2.2 and 2.25, and H to O within 1.3. Sites with no such form, which can be most of them, give no value. Two sites that lead to one form count once, and a quantity is over those that have it in all its methods.", "film's_making": "The film is modelled by 7 cubic, periodic and stoichiometric cells of 177 atoms, with no surface and no hydrogen of their own. A learned potential cooled each from a melt, at 30 K/ps from 1,900 to 700 K, at no pressure. Most compositions were cooled more slowly, but those like this one then tend to crystallise. 1 more of this film's cells was dropped for beginning to crystallise. r²SCAN relaxed the cells to zero pressure, though a cube keeps a shear stress of about 1 GPa, and aged them: it put a vacancy (neutral, and +2) or a proton at each O, or a hydride beside each metal atom, relaxed, undid that and relaxed again, and kept any form that was over 0.04 eV lower with no O–O or metal–metal bond. A wider search can still find lower ones. A sputtered or ALD film isn't made so, and its structure may differ.", "known_errors": "Against PySCF's r²SCAN with all electrons in 11 small molecules, the gradients at In, Ga and Zn were on average 10 to 12% too small with the usual potentials, and 2 to 4% with semicore ones, which free the next s and p shells. With either they were about 4% too small at O, and 3% too large at H. In four cells of amorphous InGaZnO₄, semicore potentials raised In's by 10%, Ga's by 9% and Zn's by 4%. No value here is corrected for that. In five defects' cells with the usual potentials, a cutoff of 600 eV or four k-points moved an element's in r²SCAN by under 1% on average. No larger cell was tried, and no second code has repeated a film.", "lab_check": "Against seven measured couplings of Zn, Ga and O in crystalline oxides and hydroxides, r²SCAN's median miss was 20%, which misses our bar of 15%, LAK's 20% and HSE06's 18%. r²SCAN's were 20 to 26% too small at three Ga, 43% at the one Zn, and up to 17% too large at three O. With semicore potentials, which we tried afterwards, its median miss was 18%. We found none at In or H, or in a film.", "summary_of": "Quadrupole couplings", "density_g/cm³": 6.57, "cells": 7, "the size of ²H's C_Q at a hydroxyl's H at charge +2, in MHz": {"values": 7, "how_many_of_those_are_of_a_form_that": {"leaves a lasting rearrangement of the film": 1}, "mean": {"r²SCAN": 0.25, "LAK": 0.249, "HSE06": 0.251}, "standard_deviation": {"r²SCAN": 0.064, "LAK": 0.066, "HSE06": 0.065}, "least": {"r²SCAN": 0.127, "LAK": 0.121, "HSE06": 0.126}, "most": {"r²SCAN": 0.301, "LAK": 0.301, "HSE06": 0.303}}, "the size of ²H's C_Q at an H on metal at charge +2, in MHz": {"values": 7, "how_many_of_those_are_of_a_form_that": {"leaves a lasting rearrangement of the film": 1}, "mean": {"r²SCAN": 0.053, "LAK": 0.056, "HSE06": 0.055}, "standard_deviation": {"r²SCAN": 0.02, "LAK": 0.021, "HSE06": 0.02}, "least": {"r²SCAN": 0.021, "LAK": 0.022, "HSE06": 0.023}, "most": {"r²SCAN": 0.074, "LAK": 0.077, "HSE06": 0.077}}, "the size of ²H's C_Q at an H on metal at charge 0, in MHz": {"values": 14, "how_many_of_those_are_of_a_form_that": {"leaves a lasting rearrangement of the film": 4}, "mean": {"r²SCAN": 0.056, "LAK": 0.059, "HSE06": 0.058}, "standard_deviation": {"r²SCAN": 0.017, "LAK": 0.017, "HSE06": 0.017}, "least": {"r²SCAN": 0.027, "LAK": 0.029, "HSE06": 0.028}, "most": {"r²SCAN": 0.084, "LAK": 0.088, "HSE06": 0.087}}, "the size of ¹¹⁵In's C_Q at the nearest metal to an H on metal at charge +2, in MHz": {"values": 4, "mean": {"r²SCAN": 173, "LAK": 172, "HSE06": 182}, "standard_deviation": {"r²SCAN": 97, "LAK": 97, "HSE06": 103}, "least": {"r²SCAN": 62, "LAK": 62, "HSE06": 66}, "most": {"r²SCAN": 286, "LAK": 286, "HSE06": 303}}, "the size of ¹¹⁵In's C_Q at the nearest metal to an H on metal at charge 0, in MHz": {"values": 10, "how_many_of_those_are_of_a_form_that": {"leaves a lasting rearrangement of the film": 2}, "mean": {"r²SCAN": 212, "LAK": 210, "HSE06": 221}, "standard_deviation": {"r²SCAN": 97, "LAK": 97, "HSE06": 100}, "least": {"r²SCAN": 77, "LAK": 76, "HSE06": 82}, "most": {"r²SCAN": 395, "LAK": 389, "HSE06": 410}, "mean_by_the_atom's_neighbours,_or_for_a_hydroxyl's_H_by_its_O's": {"4 O and 1 H (3 values)": {"r²SCAN": 282, "LAK": 278, "HSE06": 292}, "5 O and 1 H (5 values)": {"r²SCAN": 183, "LAK": 182, "HSE06": 191}}}, "the size of ¹⁷O's C_Q at a hydroxyl's O at charge +2, in MHz": {"values": 7, "how_many_of_those_are_of_a_form_that": {"leaves a lasting rearrangement of the film": 1}, "mean": {"r²SCAN": 5.71, "LAK": 5.96, "HSE06": 5.71}, "standard_deviation": {"r²SCAN": 1.58, "LAK": 1.64, "HSE06": 1.57}, "least": {"r²SCAN": 2.39, "LAK": 2.51, "HSE06": 2.42}, "most": {"r²SCAN": 6.86, "LAK": 7.06, "HSE06": 6.87}}, "the size of ¹⁷O's C_Q at the most changed O within 4 Å at charge 0, in MHz": {"values": 7, "how_many_of_those_are_of_a_form_that": {"leaves a lasting rearrangement of the film": 2}, "mean": {"r²SCAN": 3.26, "LAK": 3.04, "HSE06": 3.42}, "standard_deviation": {"r²SCAN": 1.72, "LAK": 1.6, "HSE06": 1.79}, "least": {"r²SCAN": 1.8, "LAK": 1.64, "HSE06": 1.9}, "most": {"r²SCAN": 6.25, "LAK": 5.78, "HSE06": 6.52}}}